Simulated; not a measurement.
{"formula": "NaInSe2", "space_group": "R-3m", "property": "the gap in a hybrid whose share of exact exchange follows the crystal's screening", "method": {"name": "a dielectric-dependent hybrid, starting from the crystal as relaxed in r²SCAN", "program": "dft", "run_in": "DD-r²SCANH with spin–orbit coupling", "in_general": "DD-r²SCANH is r²SCAN with a share 1/ε∞ of exact exchange at every range. Elements beyond Ni bring spin–orbit coupling, except beside some lanthanides. Zero-point motion, narrowing wide gaps by up to 1 eV, is omitted. Allowing for both, over 39 solids (Riemelmoser et al., 2026, Nat. Commun. 17, 8323) its mean error was 0.1 eV for gaps under 4.5 eV and 0.4 above. HSE06 rivals it only below 2 eV. The DFT code gives the permittivity and the levels, and our own scripts find the band edges among them.", "caveats": ["This hybrid has no fitted number, but its authors chose r²SCAN as its base by agreement with measured band gaps, and this crystal may have been among those compared."]}, "notes": ["The DFT code calculated the crystal as relaxed in r²SCAN, with no atom moved, in the dielectric-dependent hybrid DD-r²SCANH, which here is r²SCAN with 15.4% exact exchange at every range."], "structure": {"cell": {"a": 3.997, "c": 20.88}, "sites": [["Na", "3a", 0, 0, 0], ["In", "3b", 0, 0, 0.5], ["Se", "6c", 0, 0, 0.2406]], "relaxed_in": "r²SCAN", "starting_structure": "a measured one from the Crystallography Open Database"}, "values": {"band_gap_by_DD-r²SCANH_in_eV": 2.22, "excess_of_the_least_direct_gap_over_the_band_gap_by_DD-r²SCANH_in_eV": 0.26, "electronic_permittivity_by_r²SCAN": 6.47}, "notes_on_the_results": {"notes": ["That share is the inverse of the electronic permittivity, which by perturbation theory in r²SCAN is 6.47, the mean of the principal values 5.14, 7.14 and 7.14.", "Band gap in DD-r²SCANH, with spin–orbit coupling: 2.22 eV, indirect, from the zone-boundary point k = (0, 0, 1.5) to the zone-boundary point k = (0, 0.5, 1). The least direct gap is 2.49 eV, at the zone-boundary point k = (0, 0.5, 1). Without the coupling the band gap is 2.28 eV. Here k is in the reciprocal axes of the conventional cell."]}, "run_times": {"this_calculation": ["r²SCAN DFPT permittivity and Born charges with their ground state (4 atoms, 196 k-points, 1,728-point k-mesh for the field's response in a reduced basis, 4,224-point k-mesh for the sum of the electric susceptibility): 1.9 min on 16 vCPUs (AMD EPYC).", "r²SCAN-based global hybrid single point with band energies (4 atoms, 196 k-points, bands at 3 k-points): 34 s on 16 vCPUs (Intel Xeon).", "r²SCAN+SOC single point with band energies (4 atoms, 64 k-points, with a search for the band edges over many further k-points): 25 s on 16 vCPUs (Intel Xeon).", "r²SCAN-based global hybrid+SOC single point with band energies (4 atoms, 196 k-points, bands at 2 k-points): 2.3 min on 16 vCPUs (Intel Xeon).", "Together these used 82 vCPU-minutes."]}}